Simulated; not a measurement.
{"formula": "Ti5Ga4", "space_group": "P6_3/mcm", "property": "surface energy and work function", "of": {"face": "(1 0 -1 1)", "terminations": ["Ga, with Ti at 0.15 Å and TiGa at 0.51 Å beneath it as cut", "Ti, with Ga at 0.13 Å and Ti at 0.26 Å beneath it as cut"]}, "method": {"name": "r²SCAN on a slab", "program": "dft", "known_error": "In our r²SCAN tests on four faces of Fe and Ni, work functions were 0.25 to 1.0 eV too low, and Fe's mean surface energy matched measurement; other magnets' are untested."}, "notes": ["The slab was started in the crystal's magnetic order, and no other was tried at the face.", "The surface stress is rough: in our test on one face of a metal, it went from 0.8 to 1.9 N/m with the mesh and the thickness.", "The moments are sizes, for each element's outermost atoms, however deep those lie. Each is within a sphere whose radius is about 0.4 of its atom's shortest bond, so a change in that bond at the face changes the value by that alone.", "The cut breaks 29.4 Ti–Ga (2.58 to 2.82 Å), 23.5 Ti–Ti (2.71 to 3.49 Å) and 1.5 Ga–Ga (2.71 Å) bonds per nm², for the two new faces together.", "The slab's two sides differ, so its energy and stress are their means, and any pair of numbers is in the order of the terminations.", "The slab is bare and stoichiometric. A learned potential (PET-OMat) chose its cut and starting positions, from which r²SCAN relaxed it, with its middle held. A reconstruction may have been missed, and no other thickness was tried.", "The remaining notes are on the crystal's structure and ground state.", "r²SCAN can give a metal moments that are too large, or that the real one lacks, and can choose the wrong order."], "caution": "Some of these results are doubtful; see the notes after them.", "structure": {"cell": {"a": 7.831, "c": 5.423}, "sites": [["Ti", "4d", "1/3", "2/3", 0], ["Ti", "6g", 0.2807, 0, 0.25], ["Ga", "2b", 0, 0, 0], ["Ga", "6g", 0.6196, 0, 0.25]], "relaxed_in": "r²SCAN", "starting_structure": "a measured one from the Crystallography Open Database", "slab": {"atoms": 54, "thickness_A": 12.7, "surface_cell": {"a": 7.83, "b": 9.53, "gamma": 65.7}}}, "values": {"mean_surface_energy_J_per_m2": 1.86, "work_function_eV": [4.05, 4.05], "mean_tensile_surface_stress_averaged_over_directions_N_per_m": 1.6, "outer_atoms_move_out_from_slab_middle_A": [{"Ga": -0.34}, {"Ti": -0.17}], "moment_within_spheres_of_topmost_atoms_μB": [{"Ti": 1.03}, {"Ti": 0.92}], "their_moment_within_spheres_in_the_crystal_μB": [{"Ti": 0.65}, {"Ti": 0.16}]}, "ground_state": {"method": "r²SCAN", "program": "dft", "energy_above_hull_meV_per_atom": 18, "magnetic_order": "ferromagnetic", "kind_of_order_is_decided_in_this_method": false}, "notes_on_the_results": {"notes": ["Those differ slightly, which adds to the error of any difference between the runs, and can by itself fail a check.", "Another cut of this face gives 1.78 J/m², as the mean of its two sides.", "The remaining notes are on the crystal's structure and ground state.", "The magnetic order is undecided, since the lowest states are too close to rank with confidence."]}, "run_times": {"this_property": ["The learned potential PET-OMat, first guess at the structure, which DFT may not use (18 atoms): 11 s on 4 vCPUs (Intel Xeon).", "The learned potential PET-OMat, screening and relaxations of candidate slabs, 4 runs: from 46 s (at most 96 atoms, 1 face) to 4.2 min (at most 96 atoms, 11 faces) on 16 vCPUs (AMD EPYC), summing to 7.1 min.", "r²SCAN relaxation in a fixed cell (36 atoms, 35 k-points, spin-polarised, cell with vacuum, 4 steps): 13 min on 16 vCPUs (AMD EPYC).", "r²SCAN single point, 10 runs (spin-polarised): from 20 s (18 atoms, 588 k-points) to 8.2 min (54 atoms, 42 k-points, cell with vacuum) on 16 vCPUs (AMD EPYC), summing to 33 min.", "r²SCAN relaxation in a fixed cell, 5 runs (spin-polarised, cell with vacuum): from 94 s (36 atoms, 25 k-points, 6 steps) to 9.6 min (54 atoms, 20 k-points, 7 steps) on 16 vCPUs (AMD EPYC), summing to 29 min.", "Together these used 22 vCPU-hours.", "These runs were for 6 cuts of its faces together."]}}